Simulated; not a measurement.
{"film": "amorphous Ga–Zn oxide (Ga:Zn = 1:1)", "defect": "an oxygen vacancy", "series": "Oxygen vacancies in amorphous Ga–Zn oxide (Ga:Zn = 1:1), from site to site", "method": "Plane-wave PAW DFT in our DFT code, at the one k-point (¼, ¼, ¼) and at the film's own fixed lattice. r²SCAN found the structures, with the middle of a smooth cutoff at 330 eV in the searches and then at 540 eV. HSE06, DD-PBE0 and HISS are single points at those structures, at 510 eV. DD-PBE0 has 1/ε∞ = 0.306 of exact exchange, by the film's calculated ε∞, and HISS is a double range-separated hybrid. An even number of electrons was relaxed without spin, and then tested for a lower magnetic state in r²SCAN, but in the hybrids only at saddles with a narrow gap. \"HSE06, relaxed\" is no single point, but has each structure converged again in HSE06. At each charge DFT relaxed starting structures about the site, and for a full shell that stayed there a learned potential proposed more. The lowest form at the site was taken, which needn't be the lowest in the cell. Where hops were searched, it then settled, step by step, into any lower minimum that it reaches with its electrons kept, either over less than 0.2 eV or, if that minimum is no hop away, by a way no higher than its lowest hop. Values are for the settled form unless they say otherwise. A vacancy lies at that O site of the perfect film which is left over when all O are matched to those by the least movement, so it can move while trapped electrons stay on some of the same metals. An ionised one often settles at another site, and its main level then includes that move. Annealing, which wasn't done, would let an ionised one find lower sites and the glass close up further about it, and so raise its levels. A formation energy has the Fermi level at the conduction edge, counts O from ½O₂ and H from ½H₂ at rest, and has Kumagai and Oba's correction for a charge's images. A level (q/q′) is the Fermi level at which those charges tie. Levels are counted from the same method's conduction edge in the perfect cell, with its atoms at rest, so a negative one is in the gap and a positive one in the band. That edge is at Γ, from a 2×2×2 mesh. Electrons that spread over more than a quarter of the atoms are the band's, and give no value. Atoms' shares and charges, lengths and harmonic wavenumbers are r²SCAN's. A free energy adds the ideal gas and three modes for each atom that comes or goes, and no other change in the film's vibrations or edges. To see whether the glass itself had relaxed, each full shell's form was undone, with any missing O put back in the best of up to 25 holes. A form one hop away wasn't, and may include such a gain. It's the end of one of the lowest few hops, and others may end lower. In, Ga and Zn count as bonded to O within 2.65, 2.35 and 2.5 Å, and to H within 2.45, 2.2 and 2.25. A bond to O is broken or made if it passes that by 0.15 Å on both sides. Coordinates are in Å from the O, the vacant site, the H or the middle of two H.", "film's_making": "The film is modelled by 8 cubic, periodic and stoichiometric cells of 162 atoms, with no surface and no hydrogen of their own. A learned potential cooled each from a melt, at 10 K/ps from 1,900 to 700 K, at no pressure. r²SCAN relaxed the cells to zero pressure, though a cube keeps a shear stress of about 1 GPa, and aged them: it put a vacancy (neutral, and +2) or a proton at each O, or a hydride beside each metal atom, relaxed, undid that and relaxed again, and kept any form that was over 0.04 eV lower with no O–O or metal–metal bond. A wider search can still find lower ones. A sputtered or ALD film isn't made so, and its structure may differ.", "known_errors": "At 34 sites r²SCAN's search was repeated with twice the effort and another seed. Of their 60 forms, 49 kept their energy within 0.05 eV. Seven came out lower, by up to 0.4 eV (about 30% of r²SCAN's gap), and four higher, by up to 0.75. Forms in five compositions were relaxed again in cells eight times as large, in r²SCAN at the lower cutoff and with no new search. Some bare vacancies then gave their electrons to the band, and fell by 0.4 to 1.5 eV (30% of r²SCAN's gap or more), so the small cell can hold forms that a film wouldn't. They were all three neutral ones whose filled level lay within 0.3 eV of the conduction edge, three of 13 from there to 0.7, and seven of nine at +1 within 0.6, but none of 13 deeper forms. With electrons kept at the defect, 39 levels moved by 0.05 eV (root mean square; 4% of that gap), and 81 formation energies by 0.06, but 20 others, in which more than five atoms move over 0.5 Å, by 0.18 (15%). At the same structures, 16 r²SCAN levels differed in VASP by 0.04 eV, and 40 formation energies by 0.07 (root mean squares; 3 and 5% of the gap). From each method's conduction edge, 29 levels lay on average 0.57 eV higher in r²SCAN than in the RPA with G₀W₀'s edge, and 0.40 higher in HSE06 (19 and 14% of G₀W₀'s gap). DD-PBE0's and HISS's differed from the RPA's by 2 and 5% of it (root mean squares), though their gaps are 17% wider. Where the ionised vacancy barely stays at its site, how far it settles depends on the search. ", "lab_check": "We found no measured thermodynamic level or formation energy of this defect in an amorphous film, so those and their trends with composition are unchecked. In crystalline ZnO, each method makes the vacancy deep, with no stable +1 charge, as is observed. Its filled level's depth there was 32% (1.0 eV) less than its absorption peak's energy in HSE06, which misses our bar of 0.8 eV, and 9 to 11% less in DD-PBE0 and HISS. With no bar set, 53 neutral vacancies' filled levels in amorphous InGaZnO₄ were compared with the mean optical depths of states in two sorts of transistor, which were put down to vacancies only by comparison with DFT. On average HSE06's were 17 and 31% too shallow, DD-PBE0's 36 and 13% too deep, and HISS's within 15%. HSE06's gap of amorphous InGaZnO₄ is 21% under measured ones, and DD-PBE0's and HISS's are 8 to 9% over.", "cell": {"atoms": "Ga36 Zn36 O90", "side_Å": 12.66, "film's_density_g/cm³": 5.17}, "site": "cell 6, site 87 (GaZn2), an O that was chosen at random, apart from its cell's others", "that_O_in_the_perfect_film": {"its_metals_(and_how_many_O_each_has)": "Ga at 1.79 Å (4 O), Zn at 1.91 Å (4 O), Zn at 1.94 Å (4 O)", "Bader_charge_e": -1.28, "electron's_potential_energy_over_the_mean_at_O_eV": 0.3, "atoms_within_3.5_Å_xyz": "O 0.00 0.00 0.00; Ga -1.73 0.07 -0.45; Zn 0.98 -1.62 -0.26; Zn 0.30 0.65 1.80; O -2.63 -1.26 0.53; O -1.97 -0.56 -2.15; O 2.78 -1.02 -0.47; O -0.81 2.40 1.80; O -0.82 2.13 -2.21; O 1.91 1.72 1.88; O -0.27 -0.61 3.12; O -2.90 1.47 -0.21; O 0.66 -2.97 1.20"}, "cell's_gap_eV": {"r²SCAN": 1.76, "HSE06": 2.97, "DD-PBE0": 4.23, "HISS": 3.91, "HSE06, relaxed": 2.98}, "calculated_static_permittivity_in_the_correction": 10.8, "charges": [{"charge": "+2", "starting_structures": "28, of which 5 went to another place or bonding", "has_settled_at_another_O_site": {"its_metals_(and_how_many_O_each_has)": "Ga at 1.82 Å (4 O), Zn at 1.89 Å (4 O), Zn at 2.01 Å (5 O)", "Bader_charge_e": -1.3, "electron's_potential_energy_over_the_mean_at_O_eV": 0.55}, "from_the_chosen_site_Å": 6.8, "film's_change": {"furthest_move": "O by 2.72 Å", "move_over_0.5_Å": "9 O, 3 Ga and 1 Zn", "bonds_broken": "1 Ga–O and 7 Zn–O", "bonds_made": "4 Ga–O and 6 Zn–O"}, "atoms_within_3.5_Å_xyz": "Zn 1.64 0.28 -0.94; O 1.35 1.13 0.78; O -0.93 1.97 -0.67; O -1.77 -1.40 -0.69; Ga -1.90 0.36 -1.41; Zn -0.51 -2.20 0.89; Ga 0.25 2.59 0.63; O 1.37 -1.59 -1.68; O -0.62 -1.13 2.42; Zn 0.58 0.30 2.75; O -0.88 0.50 -2.93; O -0.69 2.04 2.24; Zn -2.46 1.72 1.44; O 1.72 1.84 -2.22; O -3.28 0.82 -0.07; O 1.56 -2.77 1.16; Zn -0.24 2.27 -2.52", "formation_energy_eV": {"r²SCAN": 3.31, "HSE06": 3.78, "DD-PBE0": 4.96, "HISS": 5.03, "HSE06, relaxed": 3.8}, "of_which_the_images'_correction_in_r²SCAN_eV": 0.53, "a_lower_form_one_hop_away": {"hop": "the vacancy moves", "barrier_in_r²SCAN_eV": 0.72, "formation_energy_eV": {"r²SCAN": 3.11, "HSE06": 3.53, "DD-PBE0": 4.72, "HISS": 4.73, "HSE06, relaxed": 3.56}}, "formation_energy_at_the_chosen_site,_before_it_settles_eV": {"r²SCAN": 5.33, "HSE06": 5.77, "DD-PBE0": 6.92, "HISS": 6.92, "HSE06, relaxed": 5.78}}, {"charge": "+1", "starting_structures": "3", "trapped_electrons": {"of_the_highest_filled_level": "Zn with 3 O has 23% (and gains 0.31 e), Ga with 4 O has 14% (and gains 0.23 e), Zn with 3 O has 10% (and gains 0.15 e)", "closest_of_those_metals": "Zn–Zn at 2.97 Å, against 3.14 in the perfect film"}, "film's_change": {"furthest_move": "O by 1.07 Å", "move_over_0.5_Å": "1 O and 2 Zn", "bonds_broken": "3 Zn–O", "bonds_made": "1 Ga–O and 2 Zn–O"}, "trapped_electrons'_Kohn–Sham_level_eV": {"r²SCAN": -1.06, "HSE06": -1.7, "DD-PBE0": -2.79, "HISS": -2.24, "HSE06, relaxed": -1.65}, "formation_energy_eV": {"r²SCAN": 4.99, "HSE06": 5.19, "DD-PBE0": 5.86, "HISS": 6.11, "HSE06, relaxed": 5.2}, "of_which_the_images'_correction_in_r²SCAN_eV": 0.13}, {"charge": "0", "starting_structures": "24", "trapped_electrons": {"in_a_bond_whose_level_is_mixed_with_r²SCAN's_highest_valence_state,_or_lies_under_it": "Ga with 3 O (and gains 0.71 e), Zn with 3 O (and gains 0.30 e)", "closest_of_those_metals": "Ga–Zn at 2.57 Å, against 3.08 in the perfect film"}, "film's_change": {"furthest_move": "Zn by 0.33 Å"}, "atoms_within_3.5_Å_xyz": "Ga -1.51 0.00 -0.33; Zn 0.19 0.55 1.51; Zn 0.83 -1.50 -0.18; O 2.66 -0.97 -0.45; O -1.90 -0.57 -2.07; O 1.86 1.56 1.67; O -2.61 -1.27 0.57; O -0.79 2.34 1.78; O -0.26 -0.57 3.04; O -0.74 2.13 -2.16; O -2.82 1.40 -0.23; O 0.63 -2.92 1.21; O 0.78 -2.91 -1.63", "trapped_electrons'_Kohn–Sham_level_eV": {"HSE06": -2.62, "DD-PBE0": -3.77, "HISS": -3.29, "HSE06, relaxed": -2.58}, "formation_energy_eV": {"r²SCAN": 3.63, "HSE06": 3.5, "DD-PBE0": 3.64, "HISS": 3.96, "HSE06, relaxed": 3.5}}], "level_(+2/0)_from_the_conduction_edge_eV": {"r²SCAN": 0.16, "HSE06": -0.14, "DD-PBE0": -0.66, "HISS": -0.53, "HSE06, relaxed": -0.15}, "that_level_with_the_lower_forms_one_hop_away_eV": {"r²SCAN": 0.26, "HSE06": -0.01, "DD-PBE0": -0.54, "HISS": -0.39, "HSE06, relaxed": -0.03}, "stable_charge_at_the_conduction_edge,_before_any_hop": {"r²SCAN": "+2", "HSE06": "0", "DD-PBE0": "0", "HISS": "0", "HSE06, relaxed": "0"}, "those_methods_agree_on_it": false, "levels_with_every_charge_at_the_chosen_site_eV": {"(+2/0)": {"r²SCAN": -0.85, "HSE06": -1.13, "DD-PBE0": -1.64, "HISS": -1.48, "HSE06, relaxed": -1.14}, "(+2/+1)": {"r²SCAN": -0.34, "HSE06": -0.57, "DD-PBE0": -1.06, "HISS": -0.81, "HSE06, relaxed": -0.58}, "(+1/0)": {"r²SCAN": -1.36, "HSE06": -1.69, "DD-PBE0": -2.23, "HISS": -2.15, "HSE06, relaxed": -1.7}}, "correlation_energy_U_there,_the_second_electron's_level_less_the_first's_eV": {"r²SCAN": -1.02, "HSE06": -1.11, "DD-PBE0": -1.17, "HISS": -1.34, "HSE06, relaxed": -1.12}, "note_on_the_runs": "A run of rough relaxations has up to four, with the time of all and the steps of the longest.", "run_times": ["rough r²SCAN relaxations of a search, in our DFT code, 17 runs (161 to 162 atoms): 56 to 1,290 s each on 4 vCPUs (AMD EPYC, Intel Xeon).", "relaxations with a learned potential, and not DFT, 2 runs (161 atoms): 6 s each on one shared H100.", "rough r²SCAN relaxations of a search, in our DFT code, 7 runs (162 atoms): 146 to 790 s each on 8 vCPUs (AMD EPYC, AMD EPYC 9755).", "r²SCAN relaxation and single point, in our DFT code, 5 runs (161 to 162 atoms): 11 to 21 s each on one H100.", "single points in HSE06, DD-PBE0, HISS, with the search for lower states, in our DFT code, 5 runs (161 to 162 atoms): 35 to 123 s each on one H100.", "HSE06 relaxation and single point, in our DFT code, 5 runs (161 to 162 atoms): 19 to 63 s each on one H100.", "rough r²SCAN relaxations of a search, in our DFT code, 3 runs (161 atoms): 14 to 20 s each on one H100.", "the molecule O₂ in each method, in our DFT code (2 atoms): 79 s on one H200.", "r²SCAN force constants by finite differences, in our DFT code (162 atoms): 325 s on 8 vCPUs (AMD EPYC 9755).", "r²SCAN relaxation and single point, in our DFT code (162 atoms): 550 s on 8 vCPUs (Intel Xeon).", "single points in r²SCAN, HSE06, DD-PBE0, HISS, with the search for lower states, in our DFT code (162 atoms): 131 s on one H100.", "single points in HSE06, with the search for lower states, in our DFT code (162 atoms): 38 s on one H100."]}